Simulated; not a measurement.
{"formula": "Ba4Pt3Ag", "space_group": "Pmm2", "property": "optical response and colour of a metal", "method": {"name": "r²SCAN", "program": "dft", "known_error": "In our tests on 21 metals, its reflectance near 633 nm missed the measured one by 4 percentage points in the median, but by 19 to 28 in copper, TiN and AuAl₂, and in an earlier test by 38 in VN."}, "notes": ["The spectrum is that of independent particles, without local fields or spin–orbit coupling. The free electrons' damping isn't calculated, but taken as 0.1 eV. The transitions between bands are smeared by 0.1 eV, and their lifetimes, which would smooth peaks and dips, are left out.", "A reflectance is a flat surface's at normal incidence, and the colour is that of its mirror reflection in daylight. They and ε are means over polarisations. The film is free-standing and has that mean ε, and the sunlight is AM1.5G. The sphere is far smaller than the wavelength, and a value for a range is a mean over photon energy. The dip is the lowest clear local minimum from 390 to 750 nm, and its place is only rough.", "The lowest plasmon is taken as the first energy at which ε₁ rises through zero with an ε₂ under 2, or under 5 if that zero is sharp. The strongest peak of energy loss can lie far higher. Over 8 eV ε₁ often grazes zero, so the plasmon can be many eV wide, and another zero could have counted. Its energy hasn't been tested against measurement."], "structure": {"cell": {"a": 4.401, "b": 4.77, "c": 11.787}, "sites": [["Ba", "1a", 0, 0, 0], ["Ba", "1b", 0, 0.5, 0.2918], ["Ba", "1c", 0.5, 0, 0.5064], ["Ba", "1d", 0.5, 0.5, 0.766], ["Pt", "1a", 0, 0, 0.7205], ["Pt", "1b", 0, 0.5, 0.5619], ["Pt", "1c", 0.5, 0, 0.2126], ["Ag", "1d", 0.5, 0.5, 0.0785]], "relaxed_in": "r²SCAN", "starting_structure": "a calculated one from the Alexandria database"}, "values": {"unscreened_plasma_energy_of_free_electrons_eV": 2.94, "least_unscreened_plasma_energy_over_polarisations_eV": 2.42, "polarisation_of_plasmon_and_onset": "along b", "lowest_plasmon_eV": 8.58, "interband_onset_eV": null, "reflectance_percent": {"450 nm": 42, "550 nm": 41, "633 nm": 41, "650 nm": 41}, "permittivity_at_633_nm": {"ε1": 4.0, "ε2": 12}, "dip_in_reflectance": {"wavelength_nm": 580, "reflectance_percent": 40}, "interband_ε2": {"0.5 eV": 12, "0.75 eV": 5.9, "1 eV": 7.7, "1.25 eV": 12, "1.5 eV": 17, "2 eV": 11, "3 eV": 12, "5 eV": 4.1}, "colour_CIELAB": {"L*": 70, "a*": -1, "b*": -1, "C*": 2}, "sunlight_absorbed_by_an_opaque_piece_percent": 57, "daylight_through_a_10_nm_film_percent": 36, "width_of_hyperbolic_range_eV": 0.0, "absorption_of_a_small_sphere_in_water_um2_per_um3": {"400 to 700 nm": 15, "700 to 1350 nm": 5.4}, "mean_interband_ε2_from_800_to_2500_nm": 9.9}, "ground_state": {"method": "r²SCAN", "program": "dft", "energy_above_hull_meV_per_atom": 31, "magnetic_order": "none"}, "notes_on_the_results": {"notes": ["The free electrons' plasma energy is 2.94 eV (3.0 along a, 3.3 along b and 2.4 along c). The plasmon is given for light polarised along b, where the crystal conducts best. That polarisation's ε₁ first rises through zero at 0.72 eV, but with an ε₂ of 12 that is too damped to count as a plasmon. The lowest zero that is sharp, or has little loss, is the plasmon at 8.58 eV.", "Up to 8 eV, the mean ε₂ of the transitions between bands has a local peak of 17 at 1.6 eV. For light polarised along b, the ε₂ of the transitions between bands is already over 1 at 0.3 eV, the lowest energy that is looked at, so no onset is given. A clear window, in which it stays under 1 just above the plasmon, is looked for only where the plasmon lies under 5 eV.", "At 633 nm, by axis, ε is 8.0 + 7.6i along a, −2.0 + 17i along b and 6.2 + 10i along c. Depending on the polarisation, it reflects 32% along a, 53% along b and 37% along c, a contrast of 21 points.", "Between 0.5 and 5 eV, a small sphere of it in water absorbs with its most prominent peak at 0.78 eV, where its cross-section for each volume is 10 μm² per μm³ and ε is −3.5 + 5.0i for the polarisation that absorbs most. By 5 eV that cross-section has risen further, to 109. The sphere's plasmon needs ε₁ near −3.5 and a small ε₂.", "From 2.40 eV to 4.22 eV, ε₁ is negative for one polarisation and positive for another, and that is the widest of several such stretches. But to count as hyperbolic it has to be larger in size than ε₂ in both, and no such range is 0.05 eV wide. Within that stretch it comes nearest at 3.18 eV, where ε is 2.9 + 11i along a, −2.9 + 10i along b and 1.9 + 14i along c."]}, "run_times": {"this_property": ["r²SCAN single point with independent-particle optics (8 atoms, 240 k-points, 120-point k-mesh for the optics, 160 bands, k·p interpolation between the k-points): 2.3 min on 4 vCPUs (AMD EPYC)."]}}